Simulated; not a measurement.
{"material": "ZnO with Ca on 8.33% of the cation sites, as a (0001) film at +1% biaxial strain", "series": ["ZnO with 4 X on cation sites, in a cell of 48 formula units, as a film at +1% strain: the element X changes", "ZnO with 4 Ca on cation sites, in a cell of 48 formula units, as a film: the strain changes", "ZnO with n Ca on cation sites, in a cell of 48 formula units, as a film at +1% strain: the number n changes"], "method": "Plane-wave PAW DFT in our DFT code, with static nuclei, in a neutral periodic cell of 48 formula units, Zn44Ca4O48. Structures were searched with the learned potential PET-MAD, which also proposed the steps, and relaxed on r²SCAN+rVV10's forces at the k-point (¼, ¼, ¼). Values in r²SCAN, PBEsol and LDA are each relaxed again in that functional, on its own lattice, and HSE06's are single points on the r²SCAN+rVV10 structures. Energies, gaps and charges are taken on four k-points that include Γ, after a search for lower electronic states, which also tries spin in the main method, and in the others if the gap is narrow. A gap is between the last filled and the first empty level there, a defect's included. The smooth cutoff is centred at 570 eV, or 510 eV in HSE06. The film is a bulk cell with no surfaces, whose plane is held at this strain from the same composition's stress-free wurtzite phase (positive is tensile). Its height is free. The cations are in one fixed quasi-random arrangement. Coordinations are Hoppe's effective ones, with their weighted bond lengths. The layered structure is the wurtzite's own cell, relaxed with each column's mean buckling held at zero, so it needn't be a minimum. Two cells' levels are lined up by the mean electrostatic potential at their O atoms. There is no vibrational, surface or interface energy.", "known_errors": ["The checks against measurements give mean differences, for r²SCAN+rVV10 unless another method is named. Our marks were set beforehand. A value's is in brackets, and changes between compositions or stresses have to be within 50% of their size, with 80% going the right way.", "The lattice constant a, against AlScN and GaScN films: 0.8% off on 13 values (mark 1%); the changes are 31% off; 9 of 9 go the right way. This met our marks.", "The ratio c/a, against AlScN, AlBN, GaScN and ZnMgO films: 0.9% off on 20 values (mark 1.5%); the changes are 33% off; 12 of 12 go the right way. This met our marks.", "The HSE06 gap, against AlScN, AlBN, AlYN and ZnMgO films: 12% off on 13 values (mark 10%); the changes are 39% off; 7 of 8 go the right way. This missed our marks.", "The dopant's share past which rock salt is lower than wurtzite, against where it first appears in films: 33% off on 4 values (mark 25%). This missed our marks. It's 49% against 35 to 40% in AlScN, 37% against 58% in ZnMgO, and 19% against 30% in AlCrN.", "Other dopants weren't checked, nor the effects of vacancies or strain.", "VASP's r²SCAN+rVV10 differs by 1% on 7 energies (of 339 meV per formula unit on average).", "In undoped crystals, on 33 energies (of 350 meV per formula unit on average), the differences from the RPA are 3% for r²SCAN+rVV10, 5% for r²SCAN, 9% for PBEsol, 6% for LDA and 4% for HSE06.", "A doped cell's stress-free phases are searched twice, the second time harder. So a lower form may remain.", "Another quasi-random arrangement of the dopants changed 36 energies between phases by 5% on average, and 27 meV per formula unit at most."], "energy_over_the_wurtzite_phase_meV_per_formula_unit": {"layered hexagonal (held flat)": {"r²SCAN+rVV10": 171.1, "r²SCAN": 172.9, "PBEsol": 173.9, "LDA": 185.8, "HSE06": 206.4, "methods_agree_on_the_sign": "yes"}}, "lowest_of_these": {"r²SCAN+rVV10": "wurtzite", "r²SCAN": "wurtzite", "PBEsol": "wurtzite", "LDA": "wurtzite", "HSE06": "wurtzite"}, "changes": {"from": "ZnO with Ca on 8.33% of the cation sites, as a (0001) film at 0% biaxial strain", "the layered hexagonal (held flat) phase's energy over the wurtzite phase's, in meV per formula unit": {"r²SCAN+rVV10": -48.0, "r²SCAN": -44.7, "PBEsol": -43.2, "LDA": -49.0, "HSE06": -46.0, "methods_agree_on_the_sign": "yes"}, "the wurtzite phase's gap, in eV": {"r²SCAN+rVV10": 0.01, "r²SCAN": 0.01, "PBEsol": 0.02, "LDA": 0.01, "HSE06": 0.0, "methods_agree_on_the_sign": "too close to tell"}, "the wurtzite phase's last filled and first empty levels, in eV": {"HSE06": [-0.04, -0.04]}}, "phases": {"wurtzite": {"search": "PET-MAD relaxed 17 starts, of which 17 kept this phase, and r²SCAN+rVV10 refined 1.", "r²SCAN+rVV10": {"a_A": 3.304, "c_A": 5.142, "c_over_a": 1.556, "mean_u": 0.3898, "least_and_most_buckling_of_a_column_A": [0.43, 0.6], "volume_per_cation_site_A3": 24.3, "by_element": {"Zn": {"coordination": 4.0, "bond_A": 1.977, "bader_charge_e": 1.28}, "Ca": {"coordination": 4.1, "bond_A": 2.211, "bader_charge_e": 1.54}, "O": {"coordination": 3.9, "bond_A": 1.986, "bader_charge_e": -1.3}}, "mean_stress_in_the_plane_GPa": 1.8}, "r²SCAN": {"a_A": 3.314, "c_A": 5.161}, "PBEsol": {"a_A": 3.305, "c_A": 5.168}, "LDA": {"a_A": 3.263, "c_A": 5.101}, "gap_eV": {"r²SCAN+rVV10": 1.46, "r²SCAN": 1.51, "PBEsol": 0.99, "LDA": 1.08, "HSE06": 2.79}}, "layered hexagonal (held flat)": {"r²SCAN+rVV10": {"a_A": 3.304, "c_A": 4.771, "c_over_a": 1.444, "mean_u": 0.5, "least_and_most_buckling_of_a_column_A": [0.0, 0.0], "volume_per_cation_site_A3": 22.55, "by_element": {"Zn": {"coordination": 3.3, "bond_A": 1.91, "bader_charge_e": 1.3}, "Ca": {"coordination": 4.6, "bond_A": 2.177, "bader_charge_e": 1.51}, "O": {"coordination": 3.3, "bond_A": 1.92, "bader_charge_e": -1.32}}, "mean_stress_in_the_plane_GPa": -14.2}, "r²SCAN": {"a_A": 3.314, "c_A": 4.815}, "PBEsol": {"a_A": 3.305, "c_A": 4.827}, "LDA": {"a_A": 3.263, "c_A": 4.742}, "gap_eV": {"r²SCAN+rVV10": 1.71, "r²SCAN": 1.73, "PBEsol": 1.22, "LDA": 1.35, "HSE06": 3.1}, "last_filled_and_first_empty_levels'_shifts_from_the_wurtzite_phase_eV": {"HSE06": [0.1, 0.41]}}}, "r²SCAN+rVV10_structure_of_the_wurtzite_phase": {"cell_A": [[9.912, 0.0, 0.0], [0.0, 11.445, 0.0], [0.0, 0.0, 10.283]], "fractional_positions": {"Zn": "0.9994 0.0027 0.9989; 0.1656 0.2502 0.9965; 0.0023 0.1676 0.2528; 0.1573 0.4147 0.2447; 0.9935 0.9998 0.5021; 0.1602 0.2517 0.5039; 0.0000 0.1679 0.7492; 0.1649 0.4188 0.7553; 0.9985 0.5009 0.9989; 0.1651 0.7488 0.9976; 0.0027 0.6669 0.2519; 0.1588 0.9147 0.2440; 0.9923 0.4984 0.5028; 0.1581 0.7530 0.5021; 0.0005 0.6649 0.7483; 0.1637 0.9168 0.7565; 0.3325 0.0000 0.0069; 0.5007 0.2471 0.0042; 0.3291 0.1728 0.2473; 0.5066 0.4077 0.2534; 0.5059 0.2439 0.4974; 0.3307 0.1599 0.7545; 0.3326 0.5012 0.0150; 0.4957 0.7524 0.9915; 0.3297 0.6784 0.2485; 0.5030 0.9203 0.2452; 0.5062 0.7529 0.5088; 0.3279 0.6689 0.7514; 0.4999 0.9181 0.7538; 0.6685 0.0006 0.9990; 0.8342 0.2485 0.0009; 0.6705 0.1641 0.2498; 0.8369 0.4104 0.2508; 0.6737 0.9978 0.5012; 0.8330 0.2485 0.5004; 0.6694 0.1598 0.7505; 0.8388 0.4143 0.7520; 0.6683 0.4949 0.0005; 0.8401 0.7537 0.9968; 0.8388 0.9215 0.2502; 0.6770 0.5010 0.5051; 0.8344 0.7502 0.5046; 0.6720 0.6704 0.7564; 0.8365 0.9176 0.7504", "Ca": "0.3319 0.9988 0.4870; 0.4987 0.4131 0.7452; 0.3268 0.5045 0.4747; 0.6672 0.6691 0.2408", "O": "0.0005 0.0058 0.1904; 0.1638 0.2511 0.1888; 0.9982 0.1642 0.4461; 0.1409 0.4081 0.4346; 0.0010 0.0019 0.6955; 0.1683 0.2510 0.6984; 0.9999 0.1678 0.9416; 0.1683 0.4186 0.9500; 0.9957 0.5024 0.1914; 0.1631 0.7499 0.1892; 0.9973 0.6631 0.4456; 0.1434 0.9106 0.4346; 0.0005 0.4992 0.6955; 0.1632 0.7532 0.6954; 0.0008 0.6653 0.9407; 0.1665 0.9170 0.9497; 0.3300 0.0027 0.2043; 0.5018 0.2439 0.1963; 0.3301 0.1872 0.4382; 0.5198 0.4095 0.4498; 0.3305 0.9949 0.7040; 0.4996 0.2267 0.6888; 0.3331 0.1659 0.9482; 0.4960 0.4156 0.9613; 0.3345 0.5015 0.2149; 0.4836 0.7613 0.1813; 0.3334 0.6949 0.4401; 0.5214 0.9100 0.4361; 0.3162 0.5089 0.6908; 0.5006 0.7494 0.7033; 0.3311 0.6636 0.9456; 0.4996 0.9207 0.9465; 0.6706 0.9998 0.1911; 0.8360 0.2461 0.1936; 0.6714 0.1618 0.4426; 0.8330 0.4123 0.4431; 0.6685 0.9949 0.6947; 0.8321 0.2487 0.6944; 0.6672 0.1673 0.9439; 0.8349 0.4141 0.9444; 0.6697 0.4824 0.1911; 0.8531 0.7612 0.1873; 0.6684 0.6659 0.4572; 0.8343 0.9132 0.4430; 0.6848 0.5085 0.6972; 0.8366 0.7524 0.6979; 0.6685 0.6665 0.9544; 0.8345 0.9192 0.9424"}}, "run_times": ["one phase's search with PET-MAD, and its r²SCAN+rVV10 relaxations in our DFT code, 2 runs (96 atoms): 113 to 169 s each on 4 vCPUs (AMD EPYC).", "one phase's r²SCAN+rVV10 relaxations in our DFT code as a clamped film, with starts and steps from PET-MAD (96 atoms): 117 s on 8 vCPUs (AMD EPYC).", "one route's r²SCAN+rVV10 relaxations and elastic bands in our DFT code, with starts and steps from PET-MAD (96 atoms): 505 s on 8 vCPUs (AMD EPYC 9755).", "r²SCAN+rVV10 single points in our DFT code, with a search for lower electronic states and Bader charges (96 atoms): 498 s on 8 vCPUs (AMD EPYC 9755).", "the phases, bands and saddle relaxed again in r²SCAN, in our DFT code, with steps from PET-MAD (96 atoms): 492 s on 8 vCPUs (AMD EPYC 9755).", "r²SCAN single points in our DFT code, with a search for lower electronic states (96 atoms): 153 s on 8 vCPUs (AMD EPYC 9755).", "the phases, bands and saddle relaxed again in PBEsol, in our DFT code, with steps from PET-MAD (96 atoms): 596 s on 8 vCPUs (AMD EPYC 9755).", "PBEsol single points in our DFT code, with a search for lower electronic states (96 atoms): 99 s on 8 vCPUs (AMD EPYC 9755).", "the phases, bands and saddle relaxed again in LDA, in our DFT code, with steps from PET-MAD (96 atoms): 515 s on 8 vCPUs (AMD EPYC 9755).", "LDA single points in our DFT code, with a search for lower electronic states (96 atoms): 90 s on 8 vCPUs (AMD EPYC 9755).", "HSE06 single points in our DFT code, with a search for lower electronic states (96 atoms): 29 s on one H100."]}